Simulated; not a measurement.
{"formula": "Ba3P3N7", "space_group": "P2/c", "property": "surface energy and band edges", "of": {"face": "(0 1 0)", "termination": "2 Ba, with N at 0.80 Å beneath it as cut"}, "method": {"name": "r²SCAN on a slab, with HSE06 for the band edges that are marked so", "program": "dft", "known_error": "In our tests on ten faces, ionisation energies were on average 0.4 eV off in HSE06 and 0.8 in r²SCAN, and up to 1.1 and 1.7 too low (MgO), and seven faces' affinities 0.3 and 0.4 eV off on average, and up to 0.9 and 1.2; the surface energy is untested."}, "notes": ["The cut breaks 16.0 Ba–N (2.87 to 3.11 Å) bonds per nm², for the two new faces together.", "The slab is bare and stoichiometric. A learned potential (PET-OMat) chose its cut and starting positions, from which r²SCAN relaxed it, with its middle held. A reconstruction may have been missed.", "The remaining notes are on the crystal's structure and ground state.", "The gap in r²SCAN is typically 20 to 30% too narrow, by our tests."], "values": {"surface_energy_J_per_m2": 0.6, "ionisation_energy_eV": 2.01, "electron_affinity_eV": -1.11, "ionisation_energy_hse06_eV": 2.5, "electron_affinity_hse06_eV": -1.42, "tensile_surface_stress_averaged_over_directions_N_per_m": 0.9, "outer_atoms_move_out_from_slab_middle_A": {"Ba": -0.16}}, "structure": {"cell": {"a": 7.162, "b": 7.83, "c": 7.214, "beta": 104.29}, "sites": [["Ba", "2e", 0, 0.0386, 0.25], ["Ba", "4g", 0.2387, 0.394, 0.9589], ["P", "2f", 0.5, 0.1202, 0.25], ["P", "4g", 0.3332, 0.2017, 0.577], ["N", "2f", 0.5, 0.7082, 0.25], ["N", "4g", 0.1244, 0.2772, 0.5696], ["N", "4g", 0.3342, 0.0075, 0.1059], ["N", "4g", 0.3899, 0.2509, 0.3693]], "relaxed_in": "r²SCAN", "starting_structure": "a guess, made by putting other elements into another crystal's structure, and relaxing or resizing it with learned potentials", "slab": {"atoms": 78, "thickness_A": 23.5, "surface_cell": {"a": 7.16, "b": 7.21, "gamma": 104.3}}}, "ground_state": {"method": "r²SCAN", "program": "dft", "energy_above_hull_meV_per_atom": 0, "magnetic_order": "none"}, "notes_on_the_results": {"notes": ["The slab's lowest empty level lies 1.5 eV below the crystal's conduction band. It isn't counted as a state of the face, since it is bound by under 0.7 eV, if at all, and so probably spreads into the vacuum."]}, "run_times": {"this_property": ["The learned potential PET-OMat, first guess at the structure, which DFT may not use (26 atoms): 12 s on 4 vCPUs (Intel Xeon).", "The learned potential PET-OMat, screening and relaxations of candidate slabs, 3 runs (at most 128 atoms): from 3.0 min (1 face) to 8.1 min (12 faces) on 16 vCPUs (Intel Xeon), summing to 14 min.", "r²SCAN relaxation in a fixed cell, 6 runs (9 k-points, cell with vacuum): from 18 s (78 atoms, 3 steps) to 47 s (52 atoms, 16 steps) on 16 vCPUs, summing to 2.9 min.", "r²SCAN single point, 8 runs (cell with vacuum): from 6 s (52 atoms, 9 k-points) to 19 s (78 atoms, 9 k-points) on 16 vCPUs, summing to 86 s.", "r²SCAN single point, 4 runs: from 11 s (26 atoms, 36 k-points) to 34 s (52 atoms, 4 k-points, cell with vacuum) on 4 vCPUs (Intel Xeon), summing to 92 s.", "r²SCAN single point with band energies, 3 runs (78 atoms, 9 k-points, bands at 20 k-points, cell with vacuum): 28 to 68 s each on 16 vCPUs, summing to 2.7 min.", "r²SCAN single point with band energies, 2 runs (26 atoms, bands at 1 k-point): 18 s (20 k-points) and 19 s (3×3×3 k-mesh) on 4 vCPUs (Intel Xeon).", "HSE06 single point with band energies (26 atoms, 20 k-points, bands at 6 k-points): 13 s on 16 vCPUs (AMD EPYC).", "HSE06 single point, 3 runs (52 atoms, 4 k-points, cell with vacuum): 25 to 71 s each on 16 vCPUs, summing to 2.3 min.", "Together these used 6.5 vCPU-hours.", "These runs were for 3 cuts of its faces together."]}}